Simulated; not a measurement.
{"formula": "Sr2ScCrO6", "space_group": "C2/m", "property": "electric field gradients and quadrupole couplings", "method": {"name": "r²SCAN+U (U = 1 eV on Cr)", "program": "dft", "known_error": "In our tests on 74 crystals, none a known magnet or with a U, 83 quadrupole couplings lay typically 10% from the measured ones, but small ones can be far off, and in four salts with nearly degenerate d orbitals Fe's Mössbauer splittings were mostly 1.6 to 3 times too large."}, "notes": ["The gradients are for atoms at rest. Vzz is the tensor's principal value of largest size. A coupling is the size of eQVzz/h, for the isotope's tabulated quadrupole moment Q (Stone, IAEA, INDC(NDS)-0833, 2021). A site's number counts its element's sites in the structure's order.", "The gradients are those of the magnetic state, whose order, uneven filling of the orbitals or slight distortion can give a site a gradient or an asymmetry that the structure's symmetry forbids. Where it makes a site's atoms differ, the largest is given. An NQR line leaves out the hyperfine field of that order, which would split it.", "The remaining notes are on the crystal's structure and ground state.", "r²SCAN+U can choose the wrong magnetic order, or give one to a crystal that really has none.", "With a U, an order of the d orbitals can distort a crystal far more than it really does."], "caution": "Some of these results are doubtful; see the notes after them.", "structure": {"cell": {"a": 9.546, "b": 5.569, "c": 5.582, "beta": 125.64}, "sites": [["Sr", "4i", 0.2491, 0, 0.7481], ["Sc", "2a", 0, 0, 0], ["Cr", "2d", 0, 0.5, 0.5], ["O", "4i", 0.2668, 0, 0.2307], ["O", "8j", 0.018, 0.2607, 0.2799]], "relaxed_in": "r²SCAN+U (U = 1 eV on Cr)", "starting_structure": "a calculated one from the Alexandria database"}, "values": {"sites": {"Sr": {"Vzz_1e21_V_per_m2": 1.21, "asymmetry": 0.89, "isotope": "87Sr", "quadrupole_coupling_size_MHz": 8.91, "highest_NQR_line_MHz": 1.38}, "Sc": {"Vzz_1e21_V_per_m2": 0.95, "asymmetry": 0.38, "Vzz_axis": "towards a neighbouring O", "isotope": "45Sc", "quadrupole_coupling_size_MHz": 5.06, "highest_NQR_line_MHz": 1.07}, "Cr": {"Vzz_1e21_V_per_m2": -7.47, "asymmetry": 0.86, "isotope": "53Cr", "quadrupole_coupling_size_MHz": 27.1, "highest_NQR_line_MHz": 15.1}, "O1": {"Vzz_1e21_V_per_m2": 2.49, "asymmetry": 0.6, "isotope": "17O", "quadrupole_coupling_size_MHz": 1.54, "highest_NQR_line_MHz": 0.436}, "O2": {"Vzz_1e21_V_per_m2": 4.0, "asymmetry": 0.62, "isotope": "17O", "quadrupole_coupling_size_MHz": 2.48, "highest_NQR_line_MHz": 0.697}}}, "ground_state": {"method": "r²SCAN+U", "program": "dft", "energy_above_hull_meV_per_atom": 60, "magnetic_order": "ferromagnetic"}, "notes_on_the_results": {"notes": ["Where the asymmetry is near 1, Vzz's sign and axis say little.", "The remaining notes are on the crystal's structure and ground state.", "The crystal's relaxation began in space group Fm-3m with 10 atoms in the primitive cell, and didn't keep that symmetry.", "The electrons with a U may settle in several states, and this is the lowest that a search found in this cell.", "In our tests on oxides of tetravalent or pentavalent Cr, so narrow a gap in r²SCAN with a U was typically a quarter of HSE06's. So it may be several times too narrow, though the only one that we could set against measurement was too wide."]}, "run_times": {"this_property": ["r²SCAN+U single point with electric field gradients (20 atoms, 256 k-points, spin-polarised): 22 s on 16 vCPUs (AMD EPYC)."]}}